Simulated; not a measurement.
{"formula": "Ca5As2", "space_group": "P-1", "property": "electric field gradients and quadrupole couplings", "method": {"name": "r²SCAN+rVV10", "program": "dft", "known_error": "In our tests on 74 crystals, none a known magnet or with a U, 83 quadrupole couplings lay typically 10% from the measured ones, but small ones can be far off, and in four salts with nearly degenerate d orbitals Fe's Mössbauer splittings were mostly 1.6 to 3 times too large."}, "notes": ["The gradients are for atoms at rest. Vzz is the tensor's principal value of largest size. A coupling is the size of eQVzz/h, for the isotope's tabulated quadrupole moment Q (Stone, IAEA, INDC(NDS)-0833, 2021). A site's number counts its element's sites in the structure's order.", "The gradients are those of the magnetic state, whose order, uneven filling of the orbitals or slight distortion can give a site a gradient or an asymmetry that the structure's symmetry forbids. Where it makes a site's atoms differ, the largest is given. An NQR line leaves out the hyperfine field of that order, which would split it."], "caution": "Some of these results are doubtful; see the notes after them.", "values": {"sites": {"Ca1": {"Vzz_1e21_V_per_m2": -3.33, "asymmetry": 0.59, "isotope": "43Ca", "quadrupole_coupling_size_MHz": 3.28, "highest_NQR_line_MHz": 0.678}, "Ca2": {"Vzz_1e21_V_per_m2": -2.55, "asymmetry": 0.23, "isotope": "43Ca", "quadrupole_coupling_size_MHz": 2.52, "highest_NQR_line_MHz": 0.537}, "Ca3": {"Vzz_1e21_V_per_m2": 0.62, "asymmetry": 0.7, "isotope": "43Ca", "quadrupole_coupling_size_MHz": 0.608, "highest_NQR_line_MHz": 0.124}, "Ca4": {"Vzz_1e21_V_per_m2": 1.62, "asymmetry": 0.29, "isotope": "43Ca", "quadrupole_coupling_size_MHz": 1.6, "highest_NQR_line_MHz": 0.34}, "Ca5": {"Vzz_1e21_V_per_m2": -1.13, "asymmetry": 0.76, "isotope": "43Ca", "quadrupole_coupling_size_MHz": 1.11, "highest_NQR_line_MHz": 0.224}, "As1": {"Vzz_1e21_V_per_m2": -4.38, "asymmetry": 0.7, "Vzz_axis": "at 39° to its shortest bond (to Ca)", "isotope": "75As", "quadrupole_coupling_size_MHz": 32.9, "highest_NQR_line_MHz": 17.8}, "As2": {"Vzz_1e21_V_per_m2": -4.57, "asymmetry": 0.89, "Vzz_axis": "at 51° to its shortest bond (to Ca)", "isotope": "75As", "quadrupole_coupling_size_MHz": 34.4, "highest_NQR_line_MHz": 19.3}}}, "structure": {"cell": {"a": 6.766, "b": 7.729, "c": 8.631, "alpha": 96.2, "beta": 109.46, "gamma": 90.17}, "sites": [["Ca", "2i", 0.0032, 0.4213, 0.1939], ["Ca", "2i", 0.1896, 0.9093, 0.177], ["Ca", "2i", 0.2007, 0.1769, 0.5669], ["Ca", "2i", 0.3656, 0.6915, 0.5669], ["Ca", "2i", 0.412, 0.2553, 0.0048], ["As", "2i", 0.2014, 0.9165, 0.8024], ["As", "2i", 0.4313, 0.5866, 0.2304]], "relaxed_in": "r²SCAN+rVV10", "starting_structure": "a guess, made by putting other elements into a known structure and scaling its cell"}, "ground_state": {"method": "r²SCAN+rVV10", "program": "dft", "energy_above_hull_meV_per_atom": 73, "magnetic_order": "antiferromagnetic"}, "notes_on_the_results": {"notes": ["By Löwdin's projections, As1's p orbital along the axis of Vzz holds 1.45 electrons, and the two across it 1.42 each on average; As2's p orbital along the axis of Vzz holds 1.45 electrons, and the two across it 1.42 each on average. These counts move charge from anions to cations, so they compare only between sites with like neighbours, and to about 0.03 electron. In our tests an imbalance of under 0.2 electron followed the gradient poorly.", "At Ca1, Ca2, Ca3, Ca4 and Ca5, a coarser mesh of k-points may change the gradient by up to a quarter, or by 0.04 × 10²¹ V/m² where it is small.", "Where the asymmetry is near 1, Vzz's sign and axis say little.", "The remaining notes are on the crystal's structure and ground state.", "The crystal's relaxation began in space group C2/c with 14 atoms in the primitive cell, and didn't keep that symmetry.", "Only some starts reach its moments, and DFT often gives such a metal moments that the real one lacks, so this one's may not be real.", "The ground state's bands, in r²SCAN+rVV10, touch or overlap only slightly, and that functional can close a real gap."]}, "run_times": {"this_property": ["r²SCAN+rVV10 single point with electric field gradients, 2 runs (14 atoms, spin-polarised): 5.2 min (240 k-points) and 15 min (490 k-points) on 16 vCPUs.", "r²SCAN+rVV10 single point (14 atoms, 240 k-points, spin-polarised): 4.3 min on 16 vCPUs (AMD EPYC).", "Together these used 6.5 vCPU-hours."]}}